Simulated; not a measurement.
{"formula": "Y6MgZn5", "space_group": "Immm", "property": "Bader charges", "method": {"name": "r²SCAN, with Bader's analysis of the density", "program": "our DFT code", "known_error": "In our tests on over 100 crystals, our DFT code's and VASP's mean charges of an element differed by 0.01 e in the median, and by about 0.3 e at most, in perchlorates, where our DFT code's match a calculation with all the electrons."}, "notes": ["Sites are numbered by element in the order of the structure's list, and are given only where an element's atoms differ by 0.05 e or more.", "A Bader charge is not an oxidation state: in a salt it's usually smaller, and in an alloy it also counts how the atoms share the space.", "Our own script averages the atoms' charges, and gives any maximum of the density on a bond between two like atoms of a non-metal or metalloid to those atoms.", "Electrons between the atoms, as in an electride, count as an atom's unless the density has a maximum there."], "structure": {"cell": {"a": 5.085, "b": 7.204, "c": 15.288}, "sites": [["Y", "4g", 0, 0.2627, 0], ["Y", "8l", 0, 0.2442, 0.3286], ["Mg", "2b", 0, 0.5, 0.5], ["Zn", "2c", 0.5, 0.5, 0], ["Zn", "4i", 0, 0, 0.1558], ["Zn", "4j", 0.5, 0, 0.3346]], "relaxed_in": "r²SCAN", "starting_structure": "a calculated one from the Alexandria database"}, "values": {"mean_charges_e": {"Y": 1.41, "Mg": 0.24, "Zn": -1.74}, "charges_of_unlike_sites_e": {"Y1": 1.37, "Y2": 1.43, "Zn1": -1.74, "Zn2": -1.91, "Zn3": -1.58}, "mean_basin_volumes_Å3": {"Y": 18.4, "Mg": 17.6, "Zn": 30.4}}, "ground_state": {"method": "r²SCAN", "program": "our DFT code", "energy_above_hull_meV_per_atom": 9, "magnetic_order": "none"}, "run_times": {"this_property": ["Our DFT code, r²SCAN single point with Bader charges (12 atoms, 320 k-points): 14 s on 16 vCPUs (AMD EPYC)."]}}